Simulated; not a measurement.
{"formula": "NiRuGaAl", "space_group": "F-43m", "property": "relaxed structure and formation energy", "method": {"name": "r²SCAN", "program": "dft", "known_error": "On alloys and other crystals with few anions or none in our tests, it missed measured formation enthalpies by 0.05 eV per atom and volumes by 1.5% on average. Its competing phases and elements may have used any of our builds. Put on one zero, their energies agreed within 0.13 meV per atom in nine of ten, but about one magnetic run in fifty ended in another state."}, "notes": ["A learned potential took the relaxation's first steps, and DFT finished it. No distortion of lower symmetry was looked for, except any that an order of spins or orbitals brings, so the crystal may be unstable against one.", "The hull is built from a list of measured and predicted phases of these elements, in the same method. Most of those were relaxed by a learned potential and then loosely by DFT, which in a few left the potential's cell as it was.", "In our tests the cohesive energies of 22 transition metals missed by 0.4 eV per atom on average, and a compound carries its elements' errors in proportion.", "The states at the Fermi level are averaged over about 0.1 eV."], "values": {"formation_energy_eV_per_atom": -0.537, "energy_above_hull_meV_per_atom": 56, "cohesive_energy_eV_per_atom": 4.88, "band_gap_eV": 0.0, "states_at_fermi_level_per_eV_per_atom": 0.42, "unenhanced_sommerfeld_coefficient_mJ_per_K2_per_mol_of_atoms": 0.98, "density_g_per_cm3": 8.44, "volume_Å3_per_atom": 12.62, "magnetic_order": "none", "dimensions_of_bonding": 3, "is_polar": false, "nearest_neighbours_Å": {"Ni–Al": 2.54, "Ni–Ga": 2.54, "Ru–Ga": 2.54}, "neighbours": {"Ni": "4 Ga at 2.54 Å, 4 Al at 2.54 Å and 6 Ru at 2.93 Å", "Ru": "4 Ga at 2.54 Å, 4 Al at 2.54 Å and 6 Ni at 2.93 Å", "Ga": "4 Ni at 2.54 Å, 4 Ru at 2.54 Å and 6 Al at 2.93 Å", "Al": "4 Ni at 2.54 Å, 4 Ru at 2.54 Å and 6 Ga at 2.93 Å"}, "lowest_mixture_of_other_formulas": [{"formula": "NiRu2Al3", "space_group": "Cmmm", "share_of_atoms": 0.5, "formation_energy_eV_per_atom": -0.782, "structure_is_from": "Alexandria"}, {"formula": "NiGa", "space_group": "P6/mmm", "share_of_atoms": 0.25, "formation_energy_eV_per_atom": -0.402, "structure_is_by_analogy": true}, {"formula": "NiRu2Ga3", "space_group": "Cmmm", "share_of_atoms": 0.25, "formation_energy_eV_per_atom": -0.408, "structure_is_by_analogy": true}], "energy_above_that_mixture_meV_per_atom": 56}, "structure": {"cell": {"a": 5.867}, "sites": [["Ni", "4a", 0, 0, 0], ["Ru", "4b", 0.5, 0.5, 0.5], ["Ga", "4c", 0.25, 0.25, 0.25], ["Al", "4d", 0.75, 0.75, 0.75]], "relaxed_in": "r²SCAN", "before_relaxation": {"source": "a calculated one from the Alexandria database", "space_group": "F-43m", "cell": {"a": 5.928}, "sites": [["Ni", "4a", 0, 0, 0], ["Ru", "4b", 0.5, 0.5, 0.5], ["Ga", "4c", 0.25, 0.25, 0.25], ["Al", "4d", 0.75, 0.75, 0.75]]}}, "notes_on_the_results": {"notes": ["The formation energy is relative to ferromagnetic fcc Ni, hcp Ru, α-Ga and fcc Al.", "Another structure of this formula, one from Alexandria in space group Pmmm, lies 54 meV per atom below the crystal. That structure has a formation energy of −0.592 eV per atom and 12.6 Å³ per atom, and is listed with 4 atoms in its primitive cell. On its own mesh of k-points, that structure's gap is zero in r²SCAN.", "The NiGa in the mixture lies 41 meV per atom below a measured form, which is in space group Pm-3m (COD 1523760).", "No lower state came from starting with parallel or opposed spins."]}, "run_times": {"relaxation_and_ground_state": ["The learned potential PET-OMat, first guess at the structure, which DFT may not use (4 atoms): 9 s on 4 vCPUs (AMD EPYC).", "r²SCAN single point, 8 runs: from 6 s (4 atoms, 9×9×9 k-mesh, light settings) to 38 s (8 atoms, 432 k-points, spin-polarised, light settings) on 4 vCPUs (Intel Xeon), summing to 2.0 min.", "r²SCAN relaxation, 2 runs (4 atoms): 11 s (9×9×9 k-mesh, 5 steps) and 21 s (16×16×16 k-mesh, 4 steps) on 4 vCPUs (Intel Xeon).", "r²SCAN single point with band energies (4 atoms, 1,024 k-points, bands at 145 k-points): 11 s on 4 vCPUs (Intel Xeon).", "Together these used 11 vCPU-minutes."]}}